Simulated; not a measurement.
{"formula": "C15H13Br2CoN5S", "space_group": "P-1", "property": "Bader charges", "method": {"name": "r²SCAN+rVV10, with Bader's analysis of the density", "program": "our DFT code", "known_error": "In our tests on over 100 crystals, our DFT code's and VASP's mean charges of an element differed by 0.01 e in the median, and by about 0.3 e at most, in perchlorates, where our DFT code's match a calculation with all the electrons."}, "notes": ["Sites are numbered by element in the order of the structure's list, and are given only where an element's atoms differ by 0.05 e or more.", "A Bader charge is not an oxidation state: in a salt it's usually smaller, and in an alloy it also counts how the atoms share the space.", "Our own script averages the atoms' charges, and gives any maximum of the density on a bond between two like atoms of a non-metal or metalloid to those atoms.", "The remaining notes are on the crystal's structure and ground state.", "Without a U, the gap in r²SCAN+rVV10 of a compound with moments on an open d shell can be several times too narrow.", "r²SCAN+rVV10 can choose the wrong magnetic order, or give one to a crystal that really has none."], "caution": "The crystal's structure or ground state is in some doubt; see the notes after the results.", "values": {"mean_charges_e": {"Co": 1.09, "C": 0.15, "N": -0.64, "H": 0.1, "S": -0.12, "Br": -0.63}, "charges_of_unlike_sites_e": {"C1": 0.01, "C2": -0.01, "C3": -0.02, "C4": 0.25, "C5": 0.99, "C6": 0.01, "C7": 0.76, "C8": -0.02, "C9": 0.0, "C10": -0.01, "C11": 0.26, "C12": 0.07, "C13": -0.02, "C14": -0.01, "C15": 0.0, "N1": -1.41, "N2": -0.54, "N3": -0.34, "N4": -0.35, "N5": -0.55, "H1": 0.08, "H2": 0.1, "H3": 0.11, "H4": 0.08, "H5": 0.07, "H6": 0.08, "H7": 0.07, "H8": 0.14, "H9": 0.11, "H10": 0.12, "H11": 0.11, "H12": 0.1, "H13": 0.07}, "mean_basin_volumes_Å3": {"Co": 12.5, "C": 10.8, "N": 13.1, "H": 6.5, "S": 28.6, "Br": 39.6}}, "structure": {"cell": {"a": 8.343, "b": 8.849, "c": 13.58, "alpha": 77.6, "beta": 80.09, "gamma": 68.91}, "sites": [["Co", "2i", 0.1798, 0.1086, 0.1832], ["C", "2i", 0.0169, 0.7142, 0.2422], ["C", "2i", 0.0494, 0.777, 0.319], ["C", "2i", 0.086, 0.1451, 0.614], ["C", "2i", 0.1526, 0.2707, 0.7639], ["C", "2i", 0.1886, 0.8654, 0.8466], ["C", "2i", 0.2063, 0.6027, 0.6613], ["C", "2i", 0.2113, 0.3729, 0.9868], ["C", "2i", 0.2551, 0.1301, 0.6226], ["C", "2i", 0.2652, 0.6829, 0.5708], ["C", "2i", 0.2906, 0.1939, 0.698], ["C", "2i", 0.3195, 0.5282, 0.7352], ["C", "2i", 0.3611, 0.8432, 0.8635], ["C", "2i", 0.4328, 0.687, 0.5555], ["C", "2i", 0.4567, 0.3873, 0.3689], ["C", "2i", 0.4869, 0.5325, 0.7226], ["N", "2i", 0.0513, 0.8801, 0.8324], ["N", "2i", 0.1511, 0.286, 0.9402], ["N", "2i", 0.1866, 0.3341, 0.8436], ["N", "2i", 0.2619, 0.4484, 0.8304], ["N", "2i", 0.2804, 0.4745, 0.9182], ["H", "2i", 0.0614, 0.0918, 0.5559], ["H", "2i", 0.0746, 0.6026, 0.6749], ["H", "2i", 0.1188, 0.6572, 0.1871], ["H", "2i", 0.1802, 0.7695, 0.3242], ["H", "2i", 0.1786, 0.7445, 0.5126], ["H", "2i", 0.3272, 0.3814, 0.3805], ["H", "2i", 0.3603, 0.0655, 0.5717], ["H", "2i", 0.3617, 0.9378, 0.9035], ["H", "2i", 0.4219, 0.1793, 0.708], ["H", "2i", 0.4148, 0.7235, 0.91], ["H", "2i", 0.4414, 0.849, 0.7912], ["H", "2i", 0.4311, 0.5263, 0.2167], ["H", "2i", 0.4763, 0.75, 0.4842], ["S", "2i", 0.2069, 0.3576, 0.115], ["Br", "2i", 0.237, 0.0842, 0.354], ["Br", "2i", 0.3802, 0.878, 0.1176]], "relaxed_in": "r²SCAN+rVV10", "starting_structure": "a measured one from the Crystallography Open Database"}, "ground_state": {"method": "r²SCAN+rVV10", "program": "our DFT code", "energy_above_hull_meV_per_atom": 319, "magnetic_order": "antiferromagnetic", "kind_of_order_is_decided_in_this_method": false}, "notes_on_the_results": {"notes": ["The basins leave out 5% of the cell, where the density is under 0.001 electrons per bohr³.", "The remaining notes are on the crystal's structure and ground state.", "The magnetic order is undecided, since the lowest states are too close to rank with confidence."]}, "run_times": {"this_property": ["Our DFT code, r²SCAN+rVV10 single point with Bader charges (74 atoms, 60 k-points, spin-polarised): 11 min on 16 vCPUs (Intel Xeon)."]}}